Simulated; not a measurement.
{"formula": "Rb3Tb3NpS8", "space_group": "R-3m", "property": "Mössbauer parameters", "of": {"nucleus": "237Np"}, "method": {"name": "r²SCAN+rVV10", "program": "our DFT code", "known_error": "In our tests its isomer shifts missed 6 measured ones by 6 mm/s on average, of a range of 92."}, "notes": ["The parameters are for atoms at rest. They are calculated with harder PAW data than usual. Velocities are for the γ ray of 59.54 keV. The coupling is eQVzz, for the ground level's tabulated quadrupole moment Q of +3886 mb (Stone, IAEA, INDC(NDS)-0833, 2021).", "Spin–orbit coupling is left out, which can move the gradients at and beside Np. In our tests it moved some heavy elements' by next to nothing, and Bi's in Bi₂Se₃ by over half.", "The gradients are those of the magnetic state, whose order, uneven filling of the orbitals or slight distortion can give a site a gradient or an asymmetry that the structure's symmetry forbids.", "The remaining notes are on the crystal's structure and ground state.", "Tb is calculated as trivalent, with its 4f electrons held in the core, so their moment and levels are left out. Its PAW file is pslibrary's, regenerated with an added f projector that was set by agreement with VASP.", "A partly filled 5f shell has several states in r²SCAN, and a calculation can end in one that is up to 0.1 eV per atom above the lowest, with another gap and another ranking of the magnetic orders.", "The ground state's moments on neptunium are the spins alone, without the orbital moments that spin–orbit coupling brings. The real moments on neptunium, and their order, may be quite different, or they may vanish.", "r²SCAN puts the filled 5f levels of neptunium too high and the empty ones too low, so the real gap may be much wider than r²SCAN's.", "The ground state's values with spin–orbit coupling are our DFT code's without it, plus the changes that VASP finds in r²SCAN, since our DFT code can't add it with our PAW files that hold 4f electrons in the core.", "r²SCAN+rVV10 can choose the wrong magnetic order, or give one to a crystal that really has none."], "caution": "The crystal's structure or ground state is in some doubt; see the notes after the results.", "values": {"sites": {"Np": {"isomer_shift_mm_per_s": -4, "quadrupole_coupling_mm_per_s": null}}}, "structure": {"cell": {"a": 8.039, "c": 23.197}, "sites": [["Rb", "9d", 0.5, 0, 0.5], ["Tb", "9e", 0.5, 0, 0], ["Np", "3a", 0, 0, 0], ["S", "6c", 0, 0, 0.2692], ["S", "18h", 0.1638, 0.8362, 0.0635]], "relaxed_in": "r²SCAN+rVV10", "starting_structure": "a calculated one from the Alexandria database"}, "ground_state": {"method": "r²SCAN+rVV10", "program": "our DFT code", "energy_above_hull_meV_per_atom": 20, "magnetic_order_without_4f_moments": "antiferromagnetic"}, "notes_on_the_results": {"notes": ["At Np the calculation gives a quadrupole coupling eQVzz of +32.05 mm/s, from Vzz = +16.4 at 53° to its shortest bond (to S) and η = 0.45, with Vzz in 10²¹ V/m².", "No quadrupole coupling is given as a value, since the f shell may be partly filled, and this calculation can't be relied on for which of its orbitals are filled.", "No hyperfine field is given, since at Np it usually comes mostly from the 5f electrons' orbital moment, which needs spin–orbit coupling.", "The isomer shift is against NpAl₂, from the density at the nucleus by a straight line that is fitted to the measured shifts of 6 sites. So few sites, of which only one is in a metal, make the known error itself unsure. The one of Np(VI) was missed by 16 mm/s when it was left out of the fit. We haven't compared this nucleus's calculated couplings with measured ones. Any hyperfine field from the 4f moments of Tb is left out.", "The remaining notes are on the crystal's structure and ground state.", "The spins lie 8.0 Å or more apart and hardly couple, so they would be paramagnetic at all but the lowest temperatures.", "The ground state's band edges weren't searched for again with spin–orbit coupling, so its gap with that may be too wide."]}, "run_times": {"this_property": ["Our DFT code, r²SCAN+rVV10 single point with electric field gradients (30 atoms, 54 k-points, spin-polarised, 800 eV cutoff): 8.3 min on 16 vCPUs (AMD EPYC)."]}}